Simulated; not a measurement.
{"subject": "Segregation of Ge in place of Cu to the (101)[010] symmetric tilt boundary of CuAl2 (θ phase)", "series": ["Guests in place of Cu at the (101)[010] symmetric tilt boundary of CuAl2 (θ phase), in which the guest changes", "Ge in place of Cu at the grain boundaries of CuAl2 (θ phase), in which the boundary changes"], "method": "Plane-wave PAW r²SCAN, at a cutoff of 450 eV, with no spin–orbit coupling, zero-point energy or entropy. The periodic cell has 168 sites and one guest for every 0.92 nm² of the boundary, 9.8 Å from its images. Its size is fixed, and its second boundary, whose atoms are held, is 13.3 Å away. The learned potential PET-MAD proposed forms at the boundary from 24 starts. r²SCAN relaxed 4 of those forms, mostly the likeliest to be lowest. The perfect crystal, in a cell of 96 sites, was searched likewise. Throughout, the perfect crystal included, the guest replaces one Cu atom. It may prefer another sort of site, which isn't compared here. A guest beside a vacancy wasn't tried, and a large one may lie lower there. Relaxations ran to 0.015 eV/Å, looser than the program's default, on 4 k-points with a Gaussian smearing of 0.25 eV. Each energy is a single point on 23 k-points, at a smearing of 0.15 eV, with a search for lower electronic states, extrapolated to no smearing. In those the program solves a few k-points and interpolates to the rest, which isn't its default, and the search's trials take a coarser mesh. The other cells' meshes are about as dense. The other methods are such single points on r²SCAN's lowest structures, scaled to their own volume of CuAl2: PBEsol (360 eV, lengths × 1.0011) and RPBE (360 eV, lengths × 1.0199). Neighbours are an element's atoms up to 1.25 times as far as its nearest. A Bader charge is left out where the program warned that the basins are ill-defined. A segregation energy is a form's energy less that of the guest's lowest form in the perfect crystal, so a negative one means that the boundary binds it. Whether the guest would dissolve or precipitate isn't tested.", "known_errors": "In our tests on 6 cases in conducting compounds, twice the area moved the lowest segregation energy by 0.03 eV on average (3% of the mean size, and at most 0.05 eV), and the change in the work of separation by 0.02 eV on average (2% of the mean size, and at most 0.03 eV). Harder searches on other potentials found a form over 0.05 eV lower, in the bulk or at the boundary, in 1 of 20 random cases, and on the faces in 1 of 20. The wider cells were of NiAl, RuAl and TiN, the searches were in those, ZrN and TaN, and neither had a silicide or an antisite.", "lab_check": "Too few measurements could be compared to pass or fail our segregation energies in conducting compounds. Against the only one, a loosely measured free energy in NiAl, r²SCAN bound the guest too strongly, by 438% of the measured size.", "clean_boundary": {"method": "r²SCAN", "crystal": "θ phase", "disorientation_deg": 77.37, "energy_J_m2": 0.232, "excess_volume_A": 0.16, "work_of_separation_J_m2": 2.21, "roomiest_hole_radius_A": 1.97, "roomiest_hole_radius_in_the_bulk_A": 1.85, "repeat_in_coincidence_cells": 1, "found_by": "A search of 2,770 trials on interatomic potentials, ranked by the learned PET-MAD, varied the grains' slide, the boundary's number of atoms and its repeat, at the crystal's composition. r²SCAN relaxed the lowest candidates, and this is the lowest of those that ended soundly, or the simplest that ties with it. Another form lies within 3% of its energy."}, "in_the_perfect_crystal": [{"form": "in place of Cu", "r²SCAN": {"site_without_the_guest": {"neighbours": "2 Cu at a mean 2.40 Å and 8 Al at a mean 2.56 Å", "Voronoi_volume_A3": 12.1}, "guest_to_neighbours_A": {"Cu": [2.39, 2.39], "Al": [2.68, 2.68, 2.68, 2.68, 2.68, 2.68, 2.68, 2.69]}, "guest_Voronoi_volume_A3": 13.6, "largest_move_of_the_host_A": 0.13, "guest_Bader_charge_e": -1.93}}], "at_the_boundary": [{"form": "in place of Cu, on the plane", "such_places_per_nm2": 4.34, "r²SCAN": {"site_without_the_guest": {"neighbours": "8 Al at a mean 2.57 Å and 2 Cu at a mean 2.49 Å", "Voronoi_volume_A3": 12.6}, "guest_to_neighbours_A": {"Cu": [2.48, 2.48], "Al": [2.56, 2.57, 2.73, 2.75, 2.75, 2.83, 2.83, 2.86]}, "guest_Voronoi_volume_A3": 14.7, "largest_move_of_the_host_A": 0.29, "segregation_energy_eV": -0.08}}, {"form": "in place of Cu, 2.0 Å from the plane", "such_places_per_nm2": 8.67, "r²SCAN": {"site_without_the_guest": {"neighbours": "8 Al at a mean 2.57 Å and 2 Cu at a mean 2.45 Å", "Voronoi_volume_A3": 12.4}, "guest_to_neighbours_A": {"Cu": [2.43, 2.49], "Al": [2.55, 2.61, 2.62, 2.71, 2.76, 2.85, 2.91, 2.91]}, "guest_Voronoi_volume_A3": 14.8, "largest_move_of_the_host_A": 0.43, "segregation_energy_eV": 0.09}}], "lowest_form": {"segregation_energy_eV": {"r²SCAN": -0.08, "PBEsol": -0.03, "RPBE": -0.07}, "agreement": "In r²SCAN and RPBE the boundary binds the guest. In PBEsol the value is within 0.05 eV of zero. They span 0.05 eV, or 62% of the largest."}, "cohesion": {"method": "The cell is parted at the weakest cut that was found for the clean boundary (others may be as weak) by 13 Å of vacuum, with a dipole correction, and relaxed. The change in the work of separation is the guest's energy on the faces less that in its lowest form at the boundary (Rice and Wang's measure), so a positive one strengthens it and a negative one embrittles it. This is ideal brittle parting, with no plasticity, and it matters only as far as the guest gathers there. r²SCAN relaxed 1 of the potential's forms on the faces.", "lab_check": "Too few measurements could be compared to pass or fail our changes to cohesion in conducting compounds. r²SCAN had the right sign for 0 of 2 guests that mechanical tests find to strengthen NiAl's boundaries, or for 2 of 2 with the guest left where the cut finds it. No other compound was checked.", "with_the_guest_in_its_lowest_form_on_or_just_under_either_face": {"form": "in place of Cu, in the outermost plane of a face that ends in Al and Cu", "r²SCAN": {"site_without_the_guest": {"neighbours": "6 Al at a mean 2.52 Å and 1 Cu at a mean 2.48 Å"}, "guest_off_that_site_A": 0.35, "guest_to_neighbours_A": {"Al": [2.52, 2.54, 2.73, 2.75, 2.83, 2.87], "Cu": [2.66]}, "largest_move_of_the_host_A": 0.23, "guest_Bader_charge_e": -1.56, "change_in_work_function_eV": -0.11, "segregation_energy_eV": -1.14}, "change_in_work_of_separation_eV_per_guest": {"r²SCAN": -1.06, "PBEsol": -0.94, "RPBE": -0.87}, "at_this_coverage": {"r²SCAN": {"J_m2": -0.18, "percent_of_the_clean_work": -8.3}}, "agreement": "The methods agree on the sign. In r²SCAN, PBEsol and RPBE it lowers the work of separation of the boundary. They span 0.19 eV, or 18% of the largest."}, "with_the_guest_left_where_that_cut_finds_it": "the same form"}, "structure": {"about": "The lowest form at the boundary, relaxed in r²SCAN, in Å, from the guest outwards. The boundary is normal to z.", "cell": [[9.002, -3.842, 0.0], [6.001, 7.685, 0.0], [0.0, 0.0, 26.559]], "atoms": "Ge 0.00 0.00 0.00; Cu 0.13 -1.56 -1.92; Cu 0.13 -1.56 1.93; Al -1.04 2.34 0.02; Al 2.26 1.21 0.00; Al 2.13 -1.71 0.03; Al -2.15 -0.31 -1.68; Al -2.15 -0.31 1.69; Al 1.09 0.74 -2.50; Al 1.09 0.74 2.51; Al -0.79 -2.75 0.00; Al -3.83 1.23 0.00; Al 1.02 3.63 -1.55; Al 1.02 3.63 1.56; Cu -2.84 2.20 -1.95; Cu -2.85 2.20 1.96; Al -0.86 2.20 -3.52; Al -0.86 2.21 3.52; Cu 3.16 2.23 -1.97; Al -0.82 -0.78 -4.19; Cu 3.15 2.23 1.98; Al -3.98 -1.73 0.01; Al -0.83 -0.78 4.20; Al 4.05 -0.20 -1.62; Al 4.05 -0.21 1.63; Al -2.00 -3.13 2.38; Al -2.00 -3.14 -2.38; Al 2.16 -1.63 -3.51; Al 2.16 -1.63 3.51; Al 1.10 -3.99 -1.61; Al 1.09 -4.00 1.62; Cu -3.00 3.77 0.00; Cu 3.06 3.73 0.00; Cu -2.89 0.71 -3.85; Cu -2.89 0.71 3.86; Cu 0.12 -3.13 -3.81; Cu 0.12 -3.13 3.81; Cu 3.17 0.71 -3.85; Cu 3.17 0.71 3.86; Al -0.96 5.21 0.00; Al -1.98 4.52 -2.38; Al -1.98 4.52 2.38; Al 5.05 2.16 0.04; Al -3.87 -1.64 -3.55; Al -3.87 -1.64 3.56; Al 1.10 0.70 -5.40; Al 1.10 0.70 5.40; Al -4.99 0.70 -2.37; Al -4.99 0.70 2.38; Al 2.17 3.05 -4.19; Al 2.17 3.05 4.20; Cu -5.90 -0.10 0.01; Cu 0.13 4.53 -3.81; Cu 0.13 4.53 3.82; Cu -5.84 -1.63 -1.95; Cu -5.85 -1.63 1.96; Cu -2.87 -0.80 -5.72; Cu -2.87 -0.80 5.72; Cu 0.13 3.05 -5.71; Cu 0.12 3.05 5.71; Al -1.91 -3.14 -5.37; Al -1.91 -3.14 5.38; Al -1.92 1.55 -6.06; Al -1.92 1.54 6.07; Al 1.09 -2.30 -6.04; Al 1.09 -2.30 6.05; Cu 3.13 -0.80 -5.72; Cu 3.13 -0.80 5.72; Al 2.17 -4.64 -4.18; Al 2.17 -4.64 4.19; Al 5.18 2.22 3.51; Al 5.18 2.21 -3.51; Al 5.18 -0.80 -4.20; Al 5.18 -0.80 4.21; Al -1.92 4.54 -5.37; Al -1.91 4.55 5.38; Al -4.93 0.69 -5.38; Al -4.93 0.69 5.39; Al -0.82 -0.81 -7.25; Al -0.83 -0.81 7.25; Cu 0.13 -4.64 -5.71; Cu 0.13 -4.64 5.71; Al 4.09 1.55 -6.06; Al 4.09 1.55 6.07; Cu 0.12 1.54 -7.58; Cu 0.12 1.54 7.59; Al -4.93 -2.30 -6.06; Al -4.93 -2.30 6.07; Al 2.17 3.03 -7.24; Al 2.17 3.04 7.25; Al 2.17 0.04 -7.92; Al 2.17 0.04 7.93; Cu -2.88 -2.31 -7.59; Cu -2.88 -2.31 7.59; Cu 3.13 -2.31 -7.59; Cu 3.12 -2.31 7.59; Al -3.83 0.04 -7.92; Al -3.84 0.04 7.93; Al -0.83 -3.80 -7.92; Al -0.83 -3.80 7.92; Al -0.83 3.89 -7.92; Al -0.83 3.89 7.92; Al 2.17 -4.64 -7.25; Al 2.17 -4.65 7.25; Al 5.17 -0.80 -7.25; Al 5.17 -0.81 7.26; Al -1.92 1.54 9.11; Al -1.92 1.54 -9.11; Al 1.08 -2.30 -9.11; Al 1.08 -2.31 9.11; Cu 0.12 0.04 -9.47; Cu 0.12 0.04 9.47; Cu 6.13 1.54 -7.58; Cu 6.13 1.54 7.59; Al -1.91 -1.47 -9.78; Al -1.92 -1.47 9.78; Al 4.08 1.54 9.11; Al 4.08 1.54 -9.11; Al 1.09 2.38 -9.78; Al 1.08 2.38 9.78; Cu -2.88 -3.80 -9.47; Cu -2.88 -3.80 9.47; Al -4.92 -2.31 9.11; Al -4.92 -2.31 -9.11; Cu -2.88 3.89 -9.47; Cu -2.88 3.89 9.47; Al 4.09 -1.46 -9.78; Al 4.09 -1.47 9.79; Al 2.22 0.04 -10.92; Al 2.22 0.04 10.92; Cu -5.88 0.04 -9.47; Cu -5.88 0.04 9.47; Al 1.09 -5.31 -9.78; Al 1.08 -5.31 9.78; Cu 0.09 -1.49 11.32; Cu 0.09 -1.49 -11.32; Al -3.78 0.04 -10.92; Al -3.78 0.04 10.92; Al -0.78 -3.80 -10.92; Al -0.78 -3.80 10.92; Al -0.78 3.89 -10.91; Al -0.78 3.88 10.92; Al -0.81 0.91 -11.71; Al -0.81 0.91 11.71; Cu -2.91 2.35 11.32; Cu -2.91 2.35 -11.32; Cu 3.09 2.35 11.32; Cu 3.09 2.35 -11.32; Al 2.19 -2.94 -11.71; Al 2.19 -2.94 11.71; Al -3.81 -2.94 -11.71; Al -3.81 -2.94 11.71; Al 5.19 0.91 -11.71; Al 5.19 0.91 11.71; Cu -5.91 -1.49 11.32; Cu -5.91 -1.49 -11.32; Al 1.13 -0.58 13.28; Al -1.80 -1.45 13.28; Al 1.20 2.40 13.28; Cu -2.84 0.81 13.28; Cu 0.16 -3.03 13.28; Cu 3.16 0.81 13.28; Al -1.87 3.27 13.28; Al 4.20 -1.45 13.28; Cu 0.16 4.65 13.28; Al -4.88 -0.58 13.28; Al 4.13 3.27 13.28; Al 1.20 -5.29 13.28"}, "run_times": ["relaxations with the learned potential PET-MAD, which propose the guest's sites, 3 runs (96 to 168 atoms): 82 to 135 s each on 16 vCPUs (AMD EPYC, Intel Xeon).", "r²SCAN relaxation, 11 runs (96 to 168 atoms): 84 to 603 s each on 8 vCPUs (AMD EPYC, AMD EPYC 9755, Intel Xeon).", "r²SCAN single point, with a search for lower electronic states, in the DFT code, 2 runs (96 atoms): 295 to 375 s each on 8 vCPUs (AMD EPYC).", "PBEsol stresses of the perfect crystal, for its lattice, in the DFT code (6 atoms): 51 s on 16 vCPUs (AMD EPYC).", "PBEsol single point, with a search for lower electronic states, in the DFT code, 2 runs (96 atoms): 158 to 163 s each on 8 vCPUs (AMD EPYC).", "RPBE stresses of the perfect crystal, for its lattice, in the DFT code (6 atoms): 49 s on 16 vCPUs (AMD EPYC).", "RPBE single point, with a search for lower electronic states, in the DFT code, 2 runs (96 atoms): 138 to 165 s each on 8 vCPUs (AMD EPYC, AMD EPYC 9755).", "r²SCAN single point, with a search for lower electronic states, in the DFT code, 2 runs (168 atoms): 26 to 41 s each on one H200.", "r²SCAN single point, with a search for lower electronic states, in the DFT code, 2 runs (168 atoms): 640 to 653 s each on 16 vCPUs (Intel Xeon).", "PBEsol single point, with a search for lower electronic states, in the DFT code, 2 runs (168 atoms): 19 to 28 s each on one H100.", "PBEsol single point, with a search for lower electronic states, in the DFT code, 2 runs (168 atoms): 16 to 22 s each on one H200.", "RPBE single point, with a search for lower electronic states, in the DFT code, 2 runs (168 atoms): 20 to 25 s each on one H100.", "RPBE single point, with a search for lower electronic states, in the DFT code, 2 runs (168 atoms): 18 to 35 s each on one H200.", "r²SCAN single point, with a search for lower electronic states, in the DFT code (168 atoms): 47 s on one H100."]}